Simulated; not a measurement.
{"formula": "Au3SnP7", "space_group": "P2_1/m", "property": "Raman spectrum", "method": {"name": "harmonic modes at Γ, from force constants, Born charges and Raman tensors by perturbation theory in r²SCAN, with Placzek's formula for a powder's areas at 532 nm and 300 K, off resonance", "program": "The DFT code, with our own scripts for the modes, their symmetries and their areas", "known_error": "In our tests on 40 insulators, half of 110 measured Raman lines were met within 1.4%, and nine in ten within 7%."}, "notes": ["Strongest means of largest area. Widths aren't calculated, and a narrow line may stand taller.", "Only a few kinds of bond are examined in naming a mode's motion, so it may also stretch others.", "The values leave out spin–orbit coupling."], "caution": "Some of these results are doubtful; see the notes after them.", "values": {"lines_allowed_by_symmetry": 33, "strongest_line_cm-1": null, "strongest_line_percent_of_area": null, "strongest_line_efficiency_1e-9_per_cm_per_sr": null, "total_efficiency_1e-9_per_cm_per_sr": null, "lines": [{"frequency_cm-1": 47, "symmetry": "Bg", "area_percent_of_strongest": null, "kinetic_energy_and_motion": "Au 98%"}, {"frequency_cm-1": 47, "symmetry": "Ag", "area_percent_of_strongest": null, "kinetic_energy_and_motion": "Au 90%"}, {"frequency_cm-1": 50, "symmetry": "Ag", "area_percent_of_strongest": null, "kinetic_energy_and_motion": "Au 82%"}, {"frequency_cm-1": 63, "symmetry": "Ag", "area_percent_of_strongest": null, "kinetic_energy_and_motion": "Au 91%"}, {"frequency_cm-1": 71, "symmetry": "Bg", "area_percent_of_strongest": null, "kinetic_energy_and_motion": "Au 95%"}, {"frequency_cm-1": 74, "symmetry": "Ag", "area_percent_of_strongest": null, "kinetic_energy_and_motion": "Au 79%, Sn 16%"}, {"frequency_cm-1": 77, "symmetry": "Bg", "area_percent_of_strongest": null, "kinetic_energy_and_motion": "Au 92%"}, {"frequency_cm-1": 78, "symmetry": "Bg", "area_percent_of_strongest": null, "kinetic_energy_and_motion": "Au 87%"}, {"frequency_cm-1": 87, "symmetry": "Ag", "area_percent_of_strongest": null, "kinetic_energy_and_motion": "Au 88%"}, {"frequency_cm-1": 104, "symmetry": "Ag", "area_percent_of_strongest": null, "kinetic_energy_and_motion": "Sn 61%, Au 22%, P 17%"}, {"frequency_cm-1": 113, "symmetry": "Bg", "area_percent_of_strongest": null, "kinetic_energy_and_motion": "Sn 78%"}, {"frequency_cm-1": 145, "symmetry": "Ag", "area_percent_of_strongest": null, "kinetic_energy_and_motion": "Sn 63%, Au 27%"}, {"frequency_cm-1": 153, "symmetry": "Ag", "area_percent_of_strongest": null, "kinetic_energy_and_motion": "P 86%"}, {"frequency_cm-1": 159, "symmetry": "Bg", "area_percent_of_strongest": null, "kinetic_energy_and_motion": "P 98%"}, {"frequency_cm-1": 175, "symmetry": "Bg", "area_percent_of_strongest": null, "kinetic_energy_and_motion": "P 99%"}, {"frequency_cm-1": 204, "symmetry": "Bg", "area_percent_of_strongest": null, "kinetic_energy_and_motion": "P 89%"}, {"frequency_cm-1": 207, "symmetry": "Ag", "area_percent_of_strongest": null, "kinetic_energy_and_motion": "P 85%"}, {"frequency_cm-1": 225, "symmetry": "Bg", "area_percent_of_strongest": null, "kinetic_energy_and_motion": "P 97%"}, {"frequency_cm-1": 238, "symmetry": "Ag", "area_percent_of_strongest": null, "kinetic_energy_and_motion": "P 93%"}, {"frequency_cm-1": 275, "symmetry": "Ag", "area_percent_of_strongest": null, "kinetic_energy_and_motion": "P 98%"}, {"frequency_cm-1": 289, "symmetry": "Bg", "area_percent_of_strongest": null, "kinetic_energy_and_motion": "P 93%"}, {"frequency_cm-1": 293, "symmetry": "Ag", "area_percent_of_strongest": null, "kinetic_energy_and_motion": "P 95%"}, {"frequency_cm-1": 321, "symmetry": "Ag", "area_percent_of_strongest": null, "kinetic_energy_and_motion": "P 95%"}, {"frequency_cm-1": 337, "symmetry": "Bg", "area_percent_of_strongest": null, "kinetic_energy_and_motion": "P 97%"}, {"frequency_cm-1": 347, "symmetry": "Ag", "area_percent_of_strongest": null, "kinetic_energy_and_motion": "P 96%"}, {"frequency_cm-1": 386, "symmetry": "Ag", "area_percent_of_strongest": null, "kinetic_energy_and_motion": "P 100%; stretches P–P"}, {"frequency_cm-1": 401, "symmetry": "Bg", "area_percent_of_strongest": null, "kinetic_energy_and_motion": "P 100%; stretches P–P"}, {"frequency_cm-1": 441, "symmetry": "Bg", "area_percent_of_strongest": null, "kinetic_energy_and_motion": "P 100%; stretches P–P"}, {"frequency_cm-1": 441, "symmetry": "Ag", "area_percent_of_strongest": null, "kinetic_energy_and_motion": "P 100%; stretches P–P"}, {"frequency_cm-1": 455, "symmetry": "Bg", "area_percent_of_strongest": null, "kinetic_energy_and_motion": "P 100%; stretches P–P"}, {"frequency_cm-1": 455, "symmetry": "Ag", "area_percent_of_strongest": null, "kinetic_energy_and_motion": "P 100%; stretches P–P"}, {"frequency_cm-1": 456, "symmetry": "Bg", "area_percent_of_strongest": null, "kinetic_energy_and_motion": "P 100%; stretches P–P"}, {"frequency_cm-1": 461, "symmetry": "Ag", "area_percent_of_strongest": null, "kinetic_energy_and_motion": "P 100%; stretches P–P"}], "optical_modes_by_where_symmetry_allows_them": {"Raman": "18Ag + 15Bg", "infrared": "14Au + 16Bu"}, "mean_electronic_permittivity": 19.32}, "structure": {"cell": {"a": 6.331, "b": 11.06, "c": 6.449, "beta": 108.72}, "sites": [["Au", "2e", 0.0715, 0.25, 0.3157], ["Au", "4f", 0.3146, 0.6, 0.6881], ["Sn", "2e", 0.69, 0.25, 0.9585], ["P", "2e", 0.2635, 0.25, 0.7146], ["P", "4f", 0.1653, 0.0788, 0.8337], ["P", "4f", 0.2004, 0.5882, 0.2908], ["P", "4f", 0.2812, 0.0917, 0.195]], "relaxed_in": "r²SCAN", "starting_structure": "a calculated one from the Materials Project"}, "ground_state": {"method": "r²SCAN", "program": "dft", "energy_above_hull_meV_per_atom": 0, "magnetic_order": "none"}, "notes_on_the_results": {"notes": ["In r²SCAN the crystal has almost no gap, so any laser would be in resonance.", "In r²SCAN the least direct gap is only 0.41 eV, under our limit of 0.7 eV, below which a response of third order depends strongly on the gap, and may not be converged. So the lines' areas are unsettled, and nothing that rests on them counts as a value.", "Its lines under 50 cm⁻¹ aren't counted among the strongest, in the shares or in the efficiencies. They lie close to the laser's own line, and their areas go nearly as the inverse square of an unsure frequency. As calculated, and in percent of the strongest line above 50 cm⁻¹, those areas are 12 at 47, 63 at 47 and 12 at 50 cm⁻¹.", "By the unsettled areas, the line of largest area above 50 cm⁻¹, at 347 cm⁻¹ and of symmetry Ag, has an efficiency of 26118 × 10⁻⁹ per cm and steradian, and 21% of the area of all the lines above 50 cm⁻¹. Together, they have 123487 × 10⁻⁹ per cm and steradian.", "The line at 275 cm⁻¹ is 96% as strong as the strongest, so a small error could make them change places.", "In the vibration at 347 cm⁻¹, with the largest move of an atom taken as 0.1 Å, the first-order changes of length include +0.01 to +0.03 Å for P–P (2.19 to 2.21 Å long), −0.10 to +0.06 Å for Au–P (2.43 to 2.50 Å long, and changing most at 2.43) and +0.01 to +0.09 Å for Sn–P (2.64 to 2.65 Å long).", "For the three strongest lines above 50 cm⁻¹ by the unsettled areas, the sites with at least 15% of the kinetic energy are: P3 (52%) and P4 (36%) in the Ag line at 347 cm⁻¹; P2 (57%) and P1 (27%) in the Ag line at 275 cm⁻¹; P3 (47%) and P4 (35%) in the Ag line at 238 cm⁻¹. An element's sites are numbered in the structure's order.", "With a least direct gap of only 0.41 eV in r²SCAN, the Raman strengths are rough, and in our test a gap of 1.2 eV gave ZnO the wrong strongest line. They grow fast as a gap narrows, so any error in the gap shows in them, and a laser of 2.33 eV that is near the real gap, or above it, gives other strengths, by resonance.", "A separate calculation of its harmonic spectrum, by frozen waves, found no imaginary mode at its own wavevectors.", "The remaining notes are on the crystal's structure and ground state.", "In r²SCAN, a gap as narrow as this crystal's is often half the real one, or less."]}, "run_times": {"this_property": ["r²SCAN DFPT Γ-point phonons, permittivity and Born charges with their ground state (22 atoms, 108 k-points, further k-points of its own for the field's response): 6.2 min on 16 vCPUs (AMD EPYC).", "r²SCAN DFPT Raman tensors and χ⁽²⁾ with their ground state (22 atoms, 32 k-points, 196-point k-mesh for the density and further k-points of its own for the field's response): 89 min on 16 vCPUs (Intel Xeon).", "Together these used 25 vCPU-hours."]}}